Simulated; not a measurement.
{"formula": "Mg6CdZnO8", "space_group": "P4/mmm", "property": "point defect", "of": {"defect": "Li on Cd's site"}, "method": {"name": "HSE06 supercell at one k-point, with the atoms held where r²SCAN left them after a search in PBEsol, and corrected for its size", "program": "VASP 6.6.1, with our DFT code for the band gap and the permittivities, and pydefect 0.10.1 for the correction"}, "notes": ["Charges from +1 to −1 were calculated, in a supercell of 80 atoms whose images lie 9.6 Å apart. There, at one mean-value k-point, away from Γ, VASP relaxed eight defect structures with PBEsol, and then, with r²SCAN, the best at each charge that the defect held. A relaxation stops, often at its first step in the second functional, once it is predicted to gain under 4 meV more in the first or 8 meV in the second, and that gain is counted. One that runs out of steps may have up to 50 meV left. The size correction (after Kumagai and Oba) uses a static permittivity of 12.9 to 15.3 by axis.", "Only the nearest neighbours are listed, so longer bonds may be left out.", "The remaining notes are on the crystal's structure and ground state.", "The gap of an oxide of Zn, Cd, In or tetravalent Sn in r²SCAN is often half the real one."], "caution": "Some of these results are doubtful; see the notes after them.", "values": {"host_band_gap_eV": 2.96, "stable_charges": [0, -1], "transition_levels": [{"charges": "0/-1", "above_valence_band_eV": 0.04, "below_conduction_band_eV": 2.92, "kind": "shallow acceptor"}]}, "structure": {"cell": {"a": 4.32, "c": 8.57}, "sites": [["Mg", "1a", 0, 0, 0], ["Mg", "1b", 0, 0, 0.5], ["Mg", "4i", 0, 0.5, 0.2565], ["Cd", "1c", 0.5, 0.5, 0], ["Zn", "1d", 0.5, 0.5, 0.5], ["O", "2e", 0, 0.5, 0.5], ["O", "2f", 0, 0.5, 0], ["O", "2g", 0, 0, 0.25], ["O", "2h", 0.5, 0.5, 0.2651]], "relaxed_in": "r²SCAN", "starting_structure": "a calculated one from the Materials Project"}, "ground_state": {"method": "r²SCAN", "program": "our DFT code", "energy_above_hull_meV_per_atom": 79, "magnetic_order": "none"}, "notes_on_the_results": {"notes": ["VASP then ran HSE06 on two of the defect's structures and on the perfect cell, with the atoms held. Those are the states that were stable in r²SCAN or might become so, and the hybrid hasn't tested any other charge. The valence-band top is the perfect cell's highest level, moved by r²SCAN's step from its k-point to the true top, and the gap of 3.0 eV is HSE06's by our DFT code.", "As the Fermi level rises through the gap, the defect's charge goes from 0 to −1. (0/−1) is shallow: no deeper state of its hole was found, and a hydrogen-like model with a calculated band mass of 0.66 free-electron masses binds it by roughly 0.043 eV. No positive state was found to be stable in the gap.", "Counting from the valence-band top, the study from r²SCAN's energies, in the same gap, has (0/−1) shallow, about 0.043 eV from the valence-band top by a hydrogen-like model.", "At a charge of −1, it has 6 O at 2.05 to 2.22 Å, where Cd had 6 O at 2.16 to 2.27 Å.", "In HSE06 some of the charge is in a band at a charge of 0, so that state is left out.", "These further numbers aren't settled. A state at a charge of 0 isn't counted, since some of the charge is in a band. If it is counted, then by HSE06's own states, at 0 and −1, (0/−1) lies 0.23 eV inside the valence band. The energy of so spread a hole depends on the cell. At its one k-point, the perfect crystal's highest filled level lies 0.37 eV below the valence-band top, and the hole gains up to 0.16 eV by exchange with itself.", "A shallow level's depth isn't the hybrid's own, since the model takes its mass and permittivity from the study in r²SCAN. HSE06 often makes so wide a gap too narrow, by a few tenths of an eV or, in the widest, by over 2 eV, so levels may lie further from one edge or both than is given, and one just inside the true gap may be missed.", "Another form of this crystal is 1 meV per atom lower, so this one may be unstable to a distortion that this supercell can't hold."], "on_the_method": {"known_error": "Only two deep acceptors' levels were checked, which were 0.06 and 0.13 eV deeper than measured."}}, "run_times": {"this_property": ["Our DFT code, r²SCAN single point (16 atoms, 64 k-points): 8 s on 4 vCPUs (Intel Xeon).", "Our DFT code, HSE06 single point (16 atoms, 64 k-points): 21 s on 16 vCPUs (Intel Xeon).", "Our DFT code, r²SCAN single point with band energies (16 atoms, 128 k-points, bands at 4 k-points): 10 s on 4 vCPUs (Intel Xeon).", "Our DFT code, r²SCAN DFPT Γ-point phonons, permittivity and Born charges with their ground state (16 atoms, 64 k-points, further k-points of its own for the field's response): 37 s on 16 vCPUs (AMD EPYC).", "pydefect, finite-size charge corrections, 13 runs: 2 to 3 s each on 4 vCPUs, summing to 31 s.", "Its runs, timed or not, include those on the perfect crystal, and the semilocal search for the defect's structures."]}}